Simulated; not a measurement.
{"formula": "Cs3Mn2InBr9", "space_group": "P-3m1", "property": "magnetic ground state among collinear orders", "method": {"name": "r²SCAN+U+rVV10 (U = 1.7 eV on Mn)", "program": "dft", "known_error": "On oxides and halides with a U in our tests, it told rightly whether a magnet has a net moment or is an antiferromagnet in 158 of 184, missed measured ordered moments by 0.3 μB on average, and gave an order to 10 of 11 that really have none. Its competing phases and elements may have used any of our builds. Put on one zero, their energies agreed within 0.13 meV per atom in nine of ten, but about one magnetic run in fifty ended in another state."}, "notes": ["The moments are spins alone, and a site's is that within a sphere whose radius is about 0.4 of its atom's shortest bond."], "caution": "Some of these results are doubtful; see the notes after them.", "structure": {"cell": {"a": 7.718, "c": 9.461}, "sites": [["Cs", "1a", 0, 0, 0], ["Cs", "2d", "1/3", "2/3", 0.3329], ["Mn", "2d", "1/3", "2/3", 0.8412], ["In", "1b", 0, 0, 0.5], ["Br", "3e", 0.5, 0, 0], ["Br", "6i", 0.1727, 0.8273, 0.6734]], "relaxed_in": "r²SCAN+U+rVV10 (U = 1.7 eV on Mn)", "starting_structure": "a calculated one from the Alexandria database"}, "values": {"magnetic_order": "antiferromagnetic", "kind_of_order_is_decided_in_this_method": true, "net_moment_μB_per_formula_unit": 0.0, "site_moments_μB": {"Mn": [4.49, -4.49], "In": [0.17, -0.17]}, "list_of_orders": [{"order": "the ground state's order (spins opposed in all of the Mn–Mn pairs at 5.37 Å and none at 7.84 Å)", "energy_meV_per_magnetic_atom": -10.8}, {"order": "parallel spins", "energy_meV_per_magnetic_atom": 0}, {"order": "spins opposed in 2/3 of the Mn–Mn pairs at 5.37 Å and 2/3 at 7.84 Å", "energy_meV_per_magnetic_atom": 2.8}, {"order": "spins opposed in 1/3 of the Mn–Mn pairs at 5.37 Å and 2/3 at 7.84 Å", "energy_meV_per_magnetic_atom": 8.3}]}, "ground_state": {"method": "r²SCAN+U+rVV10", "program": "dft", "energy_above_hull_meV_per_atom": 47}, "notes_on_the_results": {"notes": ["By their coarse meshes of k-points, the list's energies can be several meV off.", "Spins are opposed in all of the Mn–Mn pairs at 5.37 Å and in none at 7.72 Å. The spins form (001) layers 3.0 to 6.5 Å apart, two up and two down. The pairs that Br bridges at over 140° are Mn–Br–Mn at 5.37 Å (180°), all opposed.", "This is the lowest state found from eight collinear starts. The list's distances and energies, per Mn, are from rougher runs with fewer k-points, on the structure relaxed from parallel spins. With the full k-points, and relaxed only where that promised a gain, this state lies 7.6 meV per Mn below parallel spins. Relaxing this order promised next to no gain, so its structure is the one to which the parallel start relaxed. The list leaves out further states, from +14.6 up.", "The electrons with a U may settle in several states, and this is the lowest that a search found in this cell.", "The ground state's Fermi level lies about 0.9 eV above a gap of about 1.0 eV, with 2 electrons between them for every 30 atoms, and about 1.0 eV below a gap of about 1.3 eV, with 2 holes between them for every 30 atoms.", "The crystal comes out as a metal with its U, which suits insulators: a U favours moments, and an order of charges or orbitals that would open a gap can be missed."]}}